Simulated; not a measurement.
{"material": "ZrO2 with Gd on 6.25% of the cation sites and compensating vacancies on 1.56% of the O sites, as a (001) film at +3% biaxial strain", "wanted": "its permittivity, stiffness and piezoelectric constants", "series": ["Fluorite oxides with 2 Gd on cation sites and 1 anion vacancy, in a cell of 32 formula units, as a (001) film at +3% strain: the host changes", "ZrO2 with 2 X on cation sites and 1 anion vacancy, in a cell of 32 formula units, as a (001) film at +3% strain: the element X changes", "ZrO2 with 2 Gd on cation sites and 1 anion vacancy, in a cell of 32 formula units, as a (001) film: the strain changes"], "method": "Plane-wave PAW DFT in our DFT code, at 0 K, in a neutral periodic cell of 32 formula units, Zr30Gd2O63, with a smooth cutoff centred at 570 eV (510 in HSE06). Structures were searched with the learned potential PET-MAD, and relaxed on the forces of r²SCAN+rVV10. The cations are in one fixed quasi-random arrangement. Vacancies and guest anions are on the lowest sites that a search of each stress-free phase found. The search for the tetragonal phase leans against forms in which Hf and Zr lose their eighth bond, so such a form can lie lower. The film is a bulk cell with no surfaces, whose plane is held at this strain from the same composition's stress-free polar phase (positive is tensile). It can stretch and shear out of that plane. The other phases are clamped to that plane, each in the lowest of the orientations that fit it best. One that wasn't found may last in an orientation that fits less well. The 4f shell of Gd is held in the core. Values in r²SCAN, PBEsol and LDA are each relaxed again in that functional, on its own lattice. Gaps are between the last filled and the first empty level on four k-points that include Γ, after a search for lower electronic states, and HSE06's are on the r²SCAN+rVV10 structures. Optical permittivities and Born charges are by perturbation theory, on k-points that our DFT code refines. The ions' harmonic response, the stiffness and the Berry phases are by finite differences on the k-point (¼, ¼, ¼).", "definitions": "Permittivities are relative and at fixed strain, stiffnesses are at fixed field, and piezoelectric constants are the proper ones. All are those of one domain, with no part from moving walls, hopping defects or a change of phase. Axes 1, 2 and 3 are x, y and z, which lie along or near each cell's a, b and c. In the polar phase a is the long axis, and c points along the polarisation as counted from the fluorite structure. The tetragonal phase has a cell like the fluorite's, and its fourfold axis is that of its largest shift, which is usually a. d33f is along the normal of the film, with the plane across it clamped. A mean is a third of the trace. Stiffnesses are the slopes of the stress in the strained state, and C13 is that of σ3. The effective polar frequency is that at which one vibration with all the Born charges' strength would give the ions' part of the permittivity. The shifts are means along axis 3, for a field or a strain along it, and linearity is tested only there. Coordinations are Hoppe's effective ones.", "known_errors": ["Mean errors of r²SCAN+rVV10 against measurements at room temperature, with marks that were set beforehand: monoclinic and polar fluorites' static permittivity, 17% on 4 values (mark 25%); bulk yttria-stabilised zirconia's static permittivity, 21% on 4 values (mark 20%) and 44% on 1 change with doping, which misses; doped tetragonal and cubic films' static permittivity, 41% on 6 values (mark 25%), which misses; yttria-stabilised zirconia's optical permittivity, 9% on 1 value (mark 10%).", "For HfO2 and its alloys alone, the sizes were off by these amounts: static permittivity −31 to +145% (8 values).", "For ZrO2 and its alloys alone, the sizes were off by these amounts: static permittivity −11 to +27% (6 values); optical permittivity +9% (1 value).", "Laboratories differ by up to about half on these permittivities. Stiffnesses, piezoelectric constants, strained films and uncompensated vacancies weren't checked against measurements.", "Against denser k-meshes, in one or two doped cells, the semilocal permittivities, stiffnesses and e33 moved by 0.2% at most, and the shears' e by under 2%, but the one k-point splits tetragonal HfO2's two equal principal values by up to 6%.", "In 16 polar cells VASP, along our DFT code's patterns of shifts, differed on average by 2.9% in the ions' part of ε33, 3.7% in e33 and 0.6% in C33.", "In 3 doped hafnias, the standard deviation between two or three quasi-random arrangements was 0 to 2% in the monoclinic phase's mean static permittivity, 1 to 5% in the polar one's, 18 to 39% in the tetragonal one's and 7 to 43% in e33.", "In 5 doped zirconias, the standard deviation between two or three quasi-random arrangements was 0 to 1% in the monoclinic phase's mean static permittivity, 1 to 10% in the polar one's, 2 to 7% in the tetragonal one's and 3 to 32% in e33."], "doubts": ["Some of these results are doubtful; see the notes after them."], "phases": {"polar orthorhombic (Pca2₁)": {"mean_static_permittivity": {"r²SCAN+rVV10": 30.2, "r²SCAN": 31.8, "PBEsol": 31.5, "LDA": 28.7}, "static_permittivity_normal_to_the_film": {"r²SCAN+rVV10": 33.7, "r²SCAN": 35.6, "PBEsol": 33.6, "LDA": 30.7}, "static_permittivity_11_22_33": {"r²SCAN+rVV10": [22.6, 34.4, 33.7], "r²SCAN": [22.6, 37.1, 35.6], "PBEsol": [24.2, 36.7, 33.6], "LDA": [23.3, 32.3, 30.7]}, "mean_optical_permittivity": {"r²SCAN+rVV10": 4.96, "r²SCAN": 4.92, "PBEsol": 5.41, "LDA": 5.41}, "e33_C_per_m2": {"r²SCAN+rVV10": -2.22, "r²SCAN": -2.15, "PBEsol": -2.16, "LDA": -2.27}, "e31_C_per_m2": {"r²SCAN+rVV10": -3.34, "r²SCAN": -3.99, "PBEsol": -3.24, "LDA": -2.32}, "e32_C_per_m2": {"r²SCAN+rVV10": -2.29, "r²SCAN": -2.49, "PBEsol": -2.2, "LDA": -1.88}, "e15_C_per_m2": {"r²SCAN+rVV10": -0.52, "r²SCAN": -0.63, "PBEsol": -0.55, "LDA": -0.39}, "e24_C_per_m2": {"r²SCAN+rVV10": 0.55, "r²SCAN": 0.5, "PBEsol": 0.57, "LDA": 0.61}, "d33f_pm_per_V": {"r²SCAN+rVV10": -6.81, "r²SCAN": -7.2, "PBEsol": -6.94, "LDA": -7.02}, "C11_C22_C33_GPa": {"r²SCAN+rVV10": [176, 322, 327], "r²SCAN": [119, 308, 324], "PBEsol": [175, 310, 314], "LDA": [250, 338, 325]}, "C23_C13_C12_GPa": {"r²SCAN+rVV10": [101, 59, 35], "r²SCAN": [96, 39, 9], "PBEsol": [99, 61, 38], "LDA": [110, 87, 73]}, "C44_C55_C66_GPa": {"r²SCAN+rVV10": [70, 45, 76], "r²SCAN": [67, 26, 66], "PBEsol": [66, 43, 73], "LDA": [72, 61, 87]}, "gap_eV": {"r²SCAN+rVV10": 3.86, "r²SCAN": 3.94, "PBEsol": 3.45, "LDA": 3.4, "HSE06": 4.95}, "lattice_constants_A": {"r²SCAN+rVV10": [5.435, 5.24, 5.037], "r²SCAN": [5.451, 5.252, 5.057], "PBEsol": [5.42, 5.229, 5.021], "LDA": [5.372, 5.194, 4.973]}, "what_explains_them_in_r²SCAN+rVV10": {"angles_deg": [89.6, 89.6, 90.0], "volume_per_cation_site_A3": 35.87, "density_g_per_cm3": 5.873, "by_element": {"Gd": {"coordination": 6.9, "bond_A": 2.351, "bader_charge_e": 2.22, "mean_born_charge_e": 4.04, "shift_against_O_pm_per_MV_per_cm": 1.53, "shift_against_O_pm_per_percent_of_strain": -2.05}, "Zr": {"coordination": 6.3, "bond_A": 2.153, "bader_charge_e": 2.69, "mean_born_charge_e": 5.34, "shift_against_O_pm_per_MV_per_cm": 1.32, "shift_against_O_pm_per_percent_of_strain": -1.52}, "O": {"coordination": 3.2, "bond_A": 2.161, "bader_charge_e": -1.35, "mean_born_charge_e": -2.67}}, "mean_stress_in_the_plane_GPa": 10.6, "anions'_mean_polar_shift_A": 0.227, "vacancies'_and_guest_anions'_sites": [{"what": "anion vacancy", "bonded_sites": ["Zr", "Zr", "Zr"], "nearest_dopant_A": 4.5}], "effective_polar_frequency_per_cm": 262, "ions'_part_of_the_permittivity_33": {"linear": 28.8, "between fields of ±1 MV/cm": 29.1}, "with_the_ions_clamped": {"e33_C_per_m2": 0.53, "C33_GPa": 388}, "ions'_part_of_e33_C_per_m2": {"linear": -2.75, "between strains of ±0.5%": -2.75}}}, "tetragonal (P4₂/nmc)": {"orientation": "It has its fourfold axis in the film's plane.", "mean_static_permittivity": {"r²SCAN+rVV10": 30.5, "PBEsol": 31.1, "LDA": 30.7}, "static_permittivity_normal_to_the_film": {"r²SCAN+rVV10": 30.3, "PBEsol": 30.9, "LDA": 29.2}, "static_permittivity's_principal_values": {"r²SCAN+rVV10": [18.6, 29.8, 42.9], "PBEsol": [19.4, 30.6, 43.3], "LDA": [19.3, 28.9, 44.0]}, "mean_optical_permittivity": {"r²SCAN+rVV10": 4.82, "PBEsol": 5.23, "LDA": 5.25}, "gap_eV": {"r²SCAN+rVV10": 4.53, "PBEsol": 4.06, "LDA": 3.99, "HSE06": 5.65}, "lattice_constants_A": {"r²SCAN+rVV10": [5.435, 5.24, 5.084], "PBEsol": [5.42, 5.229, 5.079], "LDA": [5.372, 5.194, 5.027]}, "share_of_Hf_and_Zr_with_eight_bonds_of_those_that_vacancies_allow": {"r²SCAN+rVV10": 0.08, "PBEsol": 0.11, "LDA": 0.11}, "no_value": {"r²SCAN": "It distorted past our own limits for counting it as that phase. It ended 0.52 Å rms from the pure tetragonal phase, with 0 atoms over 0.7 Å from its sites, and 17% of the way to the antipolar phase."}, "what_explains_them_in_r²SCAN+rVV10": {"angles_deg": [91.3, 85.9, 90.0], "volume_per_cation_site_A3": 36.1, "density_g_per_cm3": 5.835, "by_element": {"Gd": {"coordination": 7.5, "bond_A": 2.373, "bader_charge_e": 2.23, "mean_born_charge_e": 4.02, "shift_against_O_pm_per_MV_per_cm": 0.87}, "Zr": {"coordination": 6.0, "bond_A": 2.131, "bader_charge_e": 2.68, "mean_born_charge_e": 5.29, "shift_against_O_pm_per_MV_per_cm": 1.13}, "O": {"coordination": 3.1, "bond_A": 2.141, "bader_charge_e": -1.35, "mean_born_charge_e": -2.64}}, "mean_stress_in_the_plane_GPa": 6.4, "anions'_mean_tetragonal_shift_along_a_b_c_A": [0.37, 0.01, 0.01], "vacancies'_and_guest_anions'_sites": [{"what": "anion vacancy", "bonded_sites": ["Zr", "Zr", "Zr", "Zr"], "nearest_dopant_A": 4.3}], "effective_polar_frequency_per_cm": 258, "ions'_part_of_the_permittivity_33": {"linear": 25.4, "between fields of ±1 MV/cm": 25.5}}}, "monoclinic (P2₁/c)": {"orientation": "It has its long axis (when stress-free) in the film's plane and its twofold axis in the film's plane.", "mean_static_permittivity": {"r²SCAN+rVV10": 19.9, "r²SCAN": 20.4, "PBEsol": 20.7, "LDA": 19.5}, "static_permittivity_normal_to_the_film": {"r²SCAN+rVV10": 21.6, "r²SCAN": 22.1, "PBEsol": 22.6, "LDA": 21.3}, "static_permittivity's_principal_values": {"r²SCAN+rVV10": [17.2, 20.8, 21.7], "r²SCAN": [17.7, 21.4, 22.2], "PBEsol": [18.0, 21.6, 22.7], "LDA": [16.9, 20.2, 21.4]}, "mean_optical_permittivity": {"r²SCAN+rVV10": 4.78, "r²SCAN": 4.76, "PBEsol": 5.19, "LDA": 5.18}, "gap_eV": {"r²SCAN+rVV10": 4.09, "r²SCAN": 4.17, "PBEsol": 3.67, "LDA": 3.61, "HSE06": 5.19}, "lattice_constants_A": {"r²SCAN+rVV10": [5.435, 5.24, 5.145], "r²SCAN": [5.451, 5.252, 5.159], "PBEsol": [5.42, 5.229, 5.138], "LDA": [5.372, 5.194, 5.098]}, "what_explains_them_in_r²SCAN+rVV10": {"angles_deg": [90.2, 99.3, 90.0], "volume_per_cation_site_A3": 36.15, "density_g_per_cm3": 5.827, "by_element": {"Gd": {"coordination": 6.8, "bond_A": 2.307, "bader_charge_e": 2.2, "mean_born_charge_e": 3.97, "shift_against_O_pm_per_MV_per_cm": 0.6}, "Zr": {"coordination": 6.5, "bond_A": 2.143, "bader_charge_e": 2.68, "mean_born_charge_e": 5.26, "shift_against_O_pm_per_MV_per_cm": 0.67}, "O": {"coordination": 3.4, "bond_A": 2.152, "bader_charge_e": -1.35, "mean_born_charge_e": -2.63}}, "mean_stress_in_the_plane_GPa": 3.6, "vacancies'_and_guest_anions'_sites": [{"what": "anion vacancy", "bonded_sites": ["Zr", "Zr", "Zr"], "nearest_dopant_A": 3.6}], "effective_polar_frequency_per_cm": 335, "ions'_part_of_the_permittivity_33": {"linear": 16.8, "between fields of ±1 MV/cm": 16.8}}}}, "changes": {"from": "ZrO2 with Gd on 6.25% of the cation sites and compensating vacancies on 1.56% of the O sites, as a (001) film at 0% biaxial strain", "the polar phase's static permittivity normal to the film": {"r²SCAN+rVV10": 2.3, "r²SCAN": 4.0, "PBEsol": 2.1, "LDA": -3.4, "methods_agree_on_the_sign": "no"}, "the polar phase's e33, in C/m²": {"r²SCAN+rVV10": -0.98, "r²SCAN": -1.12, "PBEsol": -1.0, "LDA": -0.95, "methods_agree_on_the_sign": "yes"}, "the polar phase's d33 with its plane clamped, in pm/V": {"r²SCAN+rVV10": -3.49, "r²SCAN": -4.44, "PBEsol": -3.74, "LDA": -3.51, "methods_agree_on_the_sign": "yes"}, "the tetragonal phase's static permittivity normal to the film, with its fourfold axis in the film's plane": {"r²SCAN+rVV10": -31.0, "PBEsol": -35.2, "LDA": -21.4, "methods_agree_on_the_sign": "yes"}}, "r²SCAN+rVV10_structure_of_the_polar_phase": {"cell_A": [[10.87, 0.0, 0.0], [0.0, 10.481, 0.0], [0.064, 0.079, 10.074]], "fractional_positions": {"Gd": "0.9934 0.9945 0.9908; 0.7629 0.4943 0.7514", "Zr": "0.9832 0.9986 0.4954; 0.9977 0.7611 0.7389; 0.0114 0.7576 0.2475; 0.9902 0.4942 0.0038; 0.9859 0.4954 0.4988; 0.0139 0.2587 0.7496; 0.0132 0.2603 0.2494; 0.7611 0.9972 0.7458; 0.7642 0.9943 0.2468; 0.7347 0.7604 0.0028; 0.7342 0.7595 0.4987; 0.7636 0.4942 0.2472; 0.7372 0.2580 0.0002; 0.7303 0.2548 0.4943; 0.4858 0.9961 0.0009; 0.4838 0.9899 0.5028; 0.5160 0.7578 0.7564; 0.5155 0.7549 0.2534; 0.4849 0.4953 0.0006; 0.4889 0.4929 0.4998; 0.5178 0.2521 0.7532; 0.5131 0.2563 0.2481; 0.2650 0.9875 0.7501; 0.2665 0.9948 0.2562; 0.2455 0.7650 0.0190; 0.2338 0.7546 0.5032; 0.2758 0.4695 0.7398; 0.2636 0.4941 0.2547; 0.2337 0.2565 0.0048; 0.2334 0.2494 0.4957", "O": "0.8513 0.8582 0.8664; 0.8860 0.8678 0.6187; 0.8549 0.8638 0.3734; 0.8860 0.8527 0.1260; 0.9486 0.6000 0.8348; 0.8351 0.6123 0.5733; 0.9327 0.5960 0.3239; 0.8202 0.5944 0.0726; 0.8732 0.3496 0.8824; 0.8995 0.3625 0.6223; 0.8529 0.3667 0.3782; 0.8925 0.3673 0.1316; 0.9260 0.0939 0.8024; 0.8120 0.0939 0.5656; 0.9295 0.0970 0.3217; 0.8149 0.0989 0.0771; 0.6067 0.8969 0.8767; 0.6370 0.8845 0.6274; 0.6046 0.8873 0.3773; 0.6393 0.8895 0.1275; 0.6661 0.6634 0.8391; 0.5736 0.6468 0.5862; 0.6800 0.6542 0.3296; 0.5687 0.6526 0.0837; 0.6034 0.3866 0.8789; 0.6348 0.3784 0.6191; 0.6041 0.3882 0.3710; 0.6438 0.3877 0.1254; 0.6805 0.1582 0.8262; 0.5663 0.1469 0.5792; 0.6767 0.1549 0.3229; 0.5659 0.1565 0.0750; 0.3611 0.8598 0.8811; 0.3882 0.8577 0.6289; 0.3557 0.8608 0.3793; 0.3921 0.8622 0.1301; 0.4080 0.5989 0.8337; 0.3225 0.5921 0.5796; 0.4307 0.5962 0.3314; 0.3212 0.5980 0.0837; 0.3637 0.3497 0.8733; 0.3919 0.3578 0.6258; 0.3559 0.3602 0.3761; 0.3926 0.3650 0.1252; 0.4286 0.0909 0.8256; 0.3158 0.0909 0.5787; 0.4285 0.0958 0.3303; 0.3188 0.0962 0.0813; 0.1214 0.8405 0.8709; 0.1367 0.8900 0.6248; 0.1038 0.8849 0.3769; 0.1480 0.8895 0.1314; 0.0823 0.6452 0.5965; 0.1796 0.6523 0.3350; 0.0785 0.6544 0.0777; 0.1215 0.3971 0.8727; 0.1465 0.3784 0.6237; 0.1066 0.3880 0.3761; 0.1445 0.3952 0.1270; 0.1730 0.1396 0.8370; 0.0668 0.1552 0.5727; 0.1779 0.1521 0.3273; 0.0713 0.1730 0.0792"}}, "notes_on_the_results": {"doubts": ["The polar phase's softest strain has a modulus of 40 GPa in r²SCAN+rVV10, 21 GPa in r²SCAN, 38 GPa in PBEsol and 56 GPa in LDA, so the constants d that involve it are uncertain.", "In every method the tetragonal cell has distorted with the cell's own period, and only 8 to 11% of the Hf and Zr that could have eight bonds keep them. That can halve its permittivity."]}, "run_times": ["one phase's search with PET-MAD, and its r²SCAN+rVV10 relaxations in our DFT code, 3 runs (95 atoms): 786 to 901 s each on 4 vCPUs (AMD EPYC).", "one phase's search with PET-MAD, and its r²SCAN+rVV10 relaxations in our DFT code, 3 runs (95 atoms): 979 to 1,128 s each on 8 vCPUs (AMD EPYC).", "one phase's r²SCAN+rVV10 relaxations in our DFT code as a clamped film, with starts and steps from PET-MAD, 3 runs (95 atoms): 220 to 520 s each on 8 vCPUs (Intel Xeon).", "r²SCAN+rVV10 relaxations and responses to fields and strains, for 3 phases, in our DFT code (95 atoms): 4,186 s on 16 vCPUs (Intel Xeon).", "the phases relaxed again in r²SCAN, in our DFT code, with steps from PET-MAD (95 atoms): 585 s on 8 vCPUs (Intel Xeon).", "r²SCAN relaxations and responses to fields and strains, for 2 phases, in our DFT code (95 atoms): 2,982 s on 16 vCPUs (Intel Xeon).", "the phases relaxed again in PBEsol, in our DFT code, with steps from PET-MAD (95 atoms): 199 s on 8 vCPUs (Intel Xeon).", "PBEsol relaxations and responses to fields and strains, for 3 phases, in our DFT code (95 atoms): 1,433 s on 16 vCPUs (Intel Xeon).", "the phases relaxed again in LDA, in our DFT code, with steps from PET-MAD (95 atoms): 254 s on 8 vCPUs (Intel Xeon).", "LDA relaxations and responses to fields and strains, for 3 phases, in our DFT code (95 atoms): 794 s on 16 vCPUs (AMD EPYC).", "HSE06 single points in our DFT code, with a search for lower electronic states (95 atoms): 730 s on 16 vCPUs (AMD EPYC)."]}